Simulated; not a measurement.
{"formula": "ScInO3", "space_group": "R-3", "property": "point defect", "of": {"defect": "interstitial In"}, "method": {"name": "r²SCAN supercell at one k-point, searched from several starting structures in PBEsol, relaxed in VASP, given its energies by single points in our DFT code, corrected for its size, and set against HSE06's band edges", "program": "VASP 6.6.1 for the supercells' structures, with our DFT code for their energies, our DFT code for the band edges and the permittivity, and pydefect 0.10.1 for the correction", "known_error": "This sort of defect wasn't checked systematically, but donors' levels deeper than 0.1 eV were 0.4 eV from measured ones on average, and anion vacancies' 0.6 eV; formation energies were 0.5 eV off for Schottky and Frenkel pairs, nearly all in halides, and a like calculation of neutral oxygen vacancies was 0.8 eV off. All those tests but the oxygen vacancies' had VASP's energies for the supercells, and not our DFT code's. The cells weren't relaxed again in our DFT code, which would usually change the energies only slightly."}, "notes": ["Charges from +3 to +1 were calculated, in a supercell of 60 atoms whose images lie 9.6 Å apart. There, at one mean-value k-point, away from Γ, VASP relaxed eight defect structures with PBEsol, and then, with r²SCAN, the best at each charge that the defect held. A relaxation stops, often at its first step in the second functional, once it is predicted to gain under 4 meV more in the first or 8 meV in the second, and that gain is counted. One that runs out of steps may have up to 50 meV left. The size correction (after Kumagai and Oba) uses a static permittivity of 14.4 to 16.0 by axis.", "The remaining notes are on the crystal's structure and ground state.", "The gap in r²SCAN is typically 20 to 30% too narrow, by our tests."], "caution": "Some of these results are doubtful; see the notes after them.", "values": {"host_band_gap_eV": 4.88, "stable_charges": [3, 1], "further_charges_may_be_stable": true, "transition_levels": [{"charges": "+3/+1", "above_valence_band_eV": 4.07, "below_conduction_band_eV": 0.8}], "formation_energy_with_fermi_level_at_valence_band_top_eV": {"+3": -5.98, "+1": 2.17}, "formation_energy_with_fermi_level_in_mid_gap_eV": 1.33, "growth_for_these_energies": {"favours_the_defect": "most", "chemical_potentials_from_elements_at_0_K_eV": {"In": -0.03}, "in_equilibrium_with": ["the phases into which the crystal would decompose, in its place", "solid In₂O₃ from the Materials Project", "solid InO from Alexandria"]}, "opposite_growth": {"chemical_potentials_from_elements_at_0_K_eV": {"In": -2.98}, "in_equilibrium_with": ["the phases into which the crystal would decompose, in its place", "O₂ gas at 1000 K and 1 bar", "solid In₂O₃ from the Materials Project"], "adds_to_formation_energy_eV": 2.95}}, "structure": {"cell": {"a": 5.418, "c": 14.408}, "sites": [["Sc", "6c", 0, 0, 0.1455], ["In", "6c", 0, 0, 0.3579], ["O", "18f", 0.0082, 0.3029, 0.7519]], "relaxed_in": "r²SCAN", "starting_structure": "a calculated one from the Open Quantum Materials Database"}, "ground_state": {"method": "r²SCAN", "program": "our DFT code", "energy_above_hull_meV_per_atom": 37, "magnetic_order": "none"}, "notes_on_the_results": {"notes": ["Aligned by the mean electrostatic potential, HSE06's valence-band top lies 0.70 eV below r²SCAN's, and its conduction-band bottom 0.27 eV above r²SCAN's, whose gap is 3.91 eV with the supercell's settings. Unless it is said below, a deep level stays put while those edges move, so its depth changes by that edge's shift.", "The formation energies and levels are from single points in our DFT code with r²SCAN, at the same k-point, on the structures that VASP relaxed: the perfect cell's and the defect's at charges of +3, +2 and +1, and also as the trapped electron distorts it. The elements' energies are our DFT code's too, as the chemical potentials are. The structures, the spins, the orbitals that decide which states count, the band masses and the relaxation that follows a capture are VASP's. So are r²SCAN's own gap and band edges above.", "The level (+3/+1) takes more than one electron at once (negative U), and there the charge +2 lies 0.20 eV higher with its electron self-trapped (and its self-interaction taken out). It isn't known whether the defect can turn negative.", "At a charge of +3, it has 6 O at 2.15 Å. At a charge of +1, it has 6 O at 2.20 to 2.56 Å and 2 In at 2.41 to 2.65 Å.", "These energies put the crystal 37 meV per atom above its competing phases of other formulas, so it is taken as level with them, which narrows the chemical potentials' range or fixes them. From its element at 0 K, whatever else that would form, it costs 0.03 eV less.", "The following capture's numbers are only for information, and aren't settled, since one of its two states is never stable. At a charge of +2 the defect can capture a hole from the valence-band top, which frees 4.27 eV. The atoms then move, by 1.6 amu^½ Å in mass-weighted distance, and give 1.20 eV to phonons, so the emission peaks at 3.07 eV. Of that relaxation, 0.45 eV is the correction for the cell's size, mostly for the ions' polarisation beyond it. The motion and its forces are only those within the cell. By the forces that set off that motion, the phonons' mean energy is 63 meV, and so the Huang–Rhys factor is 19. That makes the band 0.65 eV wide at half its height in the cold, and 0.71 eV at 300 K. The two states' parabolas cross 2.0 eV up, which is the classical barrier to capture without light. Any error in HSE06's gap passes into these energies. This capture is at the level (+3/+2), 4.27 eV above the valence-band top and 0.60 eV below the conduction-band bottom. That isn't among the levels above, since the state at a charge of +2 misses being stable by 0.20 eV where it comes nearest. In that state the electron traps itself. 27% of its orbital is on one In, with 20% on one Sc and 24% in all on three O nearby. The In's 6 bonds to O, of 2.15 Å, lengthen by between 0.06 and 0.15 Å.", "These further numbers aren't settled. With a calculated band mass of 0.46 free-electron masses, a hydrogen-like model would bind the electron at a charge of 0 by roughly 0.028 eV.", "No charge more negative than +1 was calculated. The defect may rearrange again to take more carriers, so which of those are stable isn't known.", "These numbers aren't settled, and are only for information. With the Fermi level at the valence-band top, the formation energy came out at 7.01 eV or less at a charge of 0. A bound isn't a run's energy, but that of the next charge with a weakly bound carrier added.", "With the Fermi level at the valence-band top, the formation energy is −1.71 eV at a charge of +2. By these runs that charge is never stable.", "O₂ is taken as no richer than at 1000 K and 1 bar, and all else is at 0 K. With the Fermi level less than 1.99 eV above the valence-band top its energy is below zero, so it would form until it had pushed the Fermi level back.", "The size correction reaches 2.2 eV, so the energy at a charge of +3 is less sure. Only its likeliest places were calculated, so a lower one may have been missed. Only the nearest neighbours are listed, so longer bonds may be left out. HSE06 often makes so wide a gap too narrow, by a few tenths of an eV or, in the widest, by over 2 eV, so levels may lie further from one edge or both than is given, and one just inside the true gap may be missed. The edges' error also passes into the formation energies of charged states, and of those with a shallow or localised carrier."]}, "run_times": {"this_property": ["Our DFT code, r²SCAN single point, 6 runs: from 6 s (10 atoms, 98 k-points) to 36 s (61 atoms, 1 k-point, spin-polarised, charged cell) on 4 vCPUs (Intel Xeon), summing to 2.0 min.", "Our DFT code, HSE06 single point with band energies (10 atoms, 50 k-points, bands at 2 k-points): 25 s on 16 vCPUs (AMD EPYC).", "Our DFT code, r²SCAN single point with band energies, 2 runs (10 atoms, 196 k-points): 4 s (bands at 4 k-points) and 20 s (bands at 16 k-points) on 4 vCPUs.", "Our DFT code, r²SCAN DFPT Γ-point phonons, permittivity and Born charges with their ground state (10 atoms, 98 k-points, further k-points of its own for the field's response): 34 s on 4 vCPUs (Intel Xeon Platinum 8488C).", "pydefect, finite-size charge corrections, 18 runs: 2 to 4 s each on 4 vCPUs, summing to 51 s.", "Its runs, timed or not, include those on the perfect crystal, and any on an element, but not those behind its hull of competing phases."]}}